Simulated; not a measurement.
{"formula": "Sr2CoPN", "space_group": "P2_1/m", "property": "electronic permittivity and Born charges", "method": {"name": "HSE06 perturbation theory, with the ions held, on the structure from r²SCAN, in its magnetic order and averaged over that order's domains", "program": "dft", "known_error": "In our tests of HSE06 on 15 magnetic insulators, beside four in which it gave no value or didn't finish, the electronic permittivity was typically 6% from the measured one, and no crystal's mean error was much over 10%, except in two compounds of Eu, whose values were 20 and 51% too high."}, "notes": ["The indices and the reflectance, at normal incidence, hold well below the gap and above the vibrations, and the polarisability is by Clausius and Mossotti's relation. A single permittivity is a mean over directions, and the single index and the reflectance follow from the mean electronic permittivity. The principal indices are listed lowest first, and the birefringence is their spread.", "Tensors have x along a and y in the plane of a and b, and a Born tensor is that of the atom at its site's listed position, with a row for each direction of the field. An element's sites are numbered in the structure's order.", "The structure's stability wasn't tested in HSE06.", "The remaining notes are on the crystal's structure and ground state.", "r²SCAN's large moments can open a gap in a chalcogenide or pnictide of Fe, Co or Ni that is really a metal, as FeSe is, though a real gap may also be over twice as wide.", "r²SCAN can choose the wrong magnetic order, or give one to a crystal that really has none.", "r²SCAN puts the magnetic metals Cr, Fe and Co too low in energy beside many of their compounds, so this crystal's energy above the hull may be too high."], "caution": "Some of these results are doubtful; see the notes after them.", "structure": {"cell": {"a": 6.479, "b": 3.912, "c": 8.83, "beta": 109.77}, "sites": [["Sr", "2e", 0.1998, 0.25, 0.3836], ["Sr", "2e", 0.2238, 0.25, 0.9713], ["Co", "2e", 0.5208, 0.25, 0.7506], ["P", "2e", 0.6724, 0.25, 0.2977], ["N", "2e", 0.8099, 0.25, 0.8259]], "relaxed_in": "r²SCAN", "starting_structure": "a calculated one from the Alexandria database"}, "values": {"electronic_permittivity": 8.15, "refractive_index": 2.85, "principal_refractive_indices": [2.415, 2.596, 3.446], "birefringence": 1.03, "reflectance_below_the_gap": 0.231, "electronic_polarisability_Å3_per_formula_unit": 17.7, "electronic_permittivity_tensor": [[6.61, 0, 0.32], [0, 11.9, 0], [0.32, 0, 5.96]], "born_charges_e": [{"site": "Sr1", "mean": 2.25, "tensor": [[2.49, 0, -0.13], [0, 1.79, 0], [-0.23, 0, 2.48]]}, {"site": "Sr2", "mean": 2.32, "tensor": [[2.48, 0, 0.14], [0, 1.74, 0], [0.21, 0, 2.75]]}, {"site": "Co", "mean": 1.4, "tensor": [[0.76, 0, 0.66], [0, 4.2, 0], [0.64, 0, -0.76]]}, {"site": "P", "mean": -3.04, "tensor": [[-2.04, 0, 0.03], [0, -5.06, 0], [0.03, 0, -2.01]]}, {"site": "N", "mean": -2.93, "tensor": [[-3.68, 0, -0.71], [0, -2.66, 0], [-0.65, 0, -2.45]]}]}, "ground_state": {"method": "r²SCAN", "program": "dft", "energy_above_hull_meV_per_atom": 60, "magnetic_order": "antiferromagnetic"}, "notes_on_the_results": {"notes": ["Where the gap without exact exchange is narrow or closed, as it is here, HSE06's electronic permittivity can be far off."]}, "run_times": {"this_property": ["HSE06 single point (20 atoms, 24 k-points, spin-polarised): 70 s on 16 vCPUs (Intel Xeon).", "HSE06 DFPT permittivity and Born charges with their ground state (20 atoms, 24 k-points, further k-points of its own for the field's response, spin-polarised): 17 min on 32 vCPUs (Intel Xeon).", "Together these used 9.2 vCPU-hours."]}}